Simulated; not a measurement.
{"formula": "SrFe3(CO3)4", "space_group": "R3", "property": "lattice thermal conductivity", "of": {"temperature_K": 300}, "method": {"name": "harmonic phonons by finite displacements in r²SCAN+U", "program": "Our DFT code for the forces and phonopy 4.13 for the interpolation, with our own scripts for the force constants and sums", "known_error": "In our tests of r²SCAN, 11 of 136 crystals with a measured structure had an imaginary mode, and in 7 crystals whose lowest mode was at 20i to 73i cm⁻¹, VASP's lay within 9 cm⁻¹ of it."}, "notes": ["Its magnetic state has less symmetry than its space group, as has any distortion that comes with it, which can split modes, and where it makes two kinds of one named point, the softer is listed.", "Wavevectors q are in the reciprocal axes of the conventional cell. After ≡ comes the shortest equivalent one.", "The remaining notes are on the crystal's structure and ground state.", "In our tests on oxides, the gap in r²SCAN with a U missed measured ones by 0.5 eV on average, and was about as often too wide as too narrow.", "r²SCAN+U can choose the wrong magnetic order, or give one to a crystal that really has none.", "With a U, an order of the d orbitals can distort a crystal far more than it really does."], "caution": "Some of these results are doubtful; see the notes after them.", "values": {"conductivity_W_per_m_K": null}, "structure": {"cell": {"a": 9.673, "c": 8.084}, "sites": [["Sr", "3a", 0, 0, 0], ["Fe", "9b", 0.008, 0.5469, 0.0236], ["C", "3a", 0, 0, 0.527], ["C", "9b", 0.1232, 0.3361, 0.8605], ["O", "9b", 0.0017, 0.1934, 0.206], ["O", "9b", 0.016, 0.5959, 0.5452], ["O", "9b", 0.1219, 0.4435, 0.5], ["O", "9b", 0.134, 0.1323, 0.5274]], "relaxed_in": "r²SCAN+U (U = 2.5 eV on Fe)", "starting_structure": "a calculated one from the Alexandria database"}, "ground_state": {"method": "r²SCAN+U", "program": "our DFT code", "energy_above_hull_meV_per_atom": 27, "magnetic_order": "antiferromagnetic"}, "notes_on_the_results": {"notes": ["No conductivity was calculated, since the Boltzmann equation needs every phonon to be real.", "There are imaginary modes at 7 of the 8 wavevectors that were calculated. The lowest calculated mode is 191i cm⁻¹ at q = (0, 1/2, 1) ≡ (1/2, 1/2, 0). It has 78% of its kinetic energy on O, 11% on C and 10% on Fe. O moves furthest. So the crystal would distort at 0 K, unless zero-point motion prevents it. Heat can make such a structure stable, which harmonic phonons can't show.", "Its d or f orbitals are ordered, and how its modes split depends on which of their states the search found.", "The remaining notes are on the crystal's structure and ground state.", "The crystal's relaxation began in space group R32 with 20 atoms in the primitive cell, and didn't keep that symmetry."]}, "run_times": {"this_property": ["Our DFT code, r²SCAN+U single point, 541 runs (spin-polarised): from 93 s (40 atoms, 64 k-points) to 14 min (80 atoms, 32 k-points) on 16 vCPUs, summing to 35 h.", "Our DFT code, PBEsol+U single point, 3 runs (40 atoms, spin-polarised): from 27 s (24 k-points) to 81 s (100 k-points) on 16 vCPUs (AMD EPYC), summing to 2.3 min.", "Our DFT code, PBEsol+U search for the lowest filling of the orbitals (40 atoms, 8 k-points, spin-polarised, light settings): 3.5 min on 4 vCPUs (AMD EPYC).", "Our DFT code, PBEsol+U relaxation (40 atoms, 24 k-points, spin-polarised, 6 steps): 62 s on 16 vCPUs (AMD EPYC).", "Our DFT code, PBEsol+U single point with band energies, 2 runs (40 atoms, 100 k-points, spin-polarised): 92 s (bands at 51 k-points) and 2.5 min (bands at 117 k-points) on 16 vCPUs (AMD EPYC).", "Our DFT code, PBEsol+U DFPT permittivity and Born charges with their ground state, with its SCF unconverged, 2 runs (40 atoms, 48 k-points, spin-polarised): 29 to 54 min each on 16 vCPUs (AMD EPYC).", "phonopy, phonon spectrum and thermal properties from given force constants (20 atoms): 2 s on 4 vCPUs (AMD EPYC).", "phonopy, phonon density of states from given force constants (20 atoms): 2 s on 4 vCPUs (AMD EPYC).", "Together these used 590 vCPU-hours."]}}